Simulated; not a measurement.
{"formula": "BaPd4SnAs2", "space_group": "P4/mmm", "property": "relaxed structure and formation energy", "method": {"name": "r²SCAN", "program": "dft", "known_error": "On compounds other than oxides and halides in our tests, it missed measured formation enthalpies by 0.06 eV per atom and volumes by 1.6% on average. Its competing phases and elements may have used any of our builds. Put on one zero, their energies agreed within 0.13 meV per atom in nine of ten, but about one magnetic run in fifty ended in another state."}, "notes": ["DFT took every step of the relaxation. No distortion of lower symmetry was looked for, except any that an order of spins or orbitals brings, so the crystal may be unstable against one.", "The values with spin–orbit coupling rest on a further run, with no atom moved. All the others leave it out.", "The hull is built from a list of measured and predicted phases of these elements, in the same method. Most of those were relaxed by a learned potential and then loosely by DFT, which in a few left the potential's cell as it was.", "In our tests the cohesive energies of 22 transition metals missed by 0.4 eV per atom on average, and a compound carries its elements' errors in proportion.", "The states at the Fermi level are averaged over about 0.1 eV.", "Our list of phases has no other structure of this formula, so none was compared.", "r²SCAN puts grey tin, the reference for Sn, about 0.1 eV per atom too far below white tin, the metal (against the real difference in Mehl et al., arXiv:2010.07168). So a metal's formation energy can be about 0.1 eV too high for each Sn atom, as our fit to measured intermetallics also finds, with a wide scatter. That changes its energy above the hull only where elemental Sn is a competing phase."], "caution": "Some of these results are doubtful; see the notes after them.", "values": {"formation_energy_eV_per_atom": -0.654, "energy_above_hull_meV_per_atom": 77, "cohesive_energy_eV_per_atom": 4.08, "band_gap_eV": 0.0, "states_at_fermi_level_per_eV_per_atom": 0.48, "unenhanced_sommerfeld_coefficient_mJ_per_K2_per_mol_of_atoms": 1.12, "density_g_per_cm3": 8.43, "volume_Å3_per_atom": 20.48, "magnetic_order": "none", "formation_energy_with_spin_orbit_eV_per_atom": -0.65, "band_gap_with_spin_orbit_eV": 0.0, "states_at_fermi_level_with_spin_orbit_per_eV_per_atom": 0.48, "dimensions_of_bonding": 3, "is_polar": false, "nearest_neighbours_Å": {"Pd–As": 2.55, "Pd–Sn": 2.68, "Ba–As": 3.44}, "neighbours": {"Ba": "8 As at 3.44 Å and 8 Pd at 3.45 Å", "Pd": "2 As at 2.55 Å, 2 Sn at 2.68 Å and 5 Pd (1 at 3.00 and 4 at 3.15 Å)", "Sn": "8 Pd at 2.68 Å [cube]", "As": "4 Pd at 2.55 Å, 1 As at 2.76 Å and 4 Ba at 3.44 Å"}, "lowest_mixture_of_other_formulas": [{"formula": "BaPd2As2", "space_group": "I4/mmm", "share_of_atoms": 0.625, "formation_energy_eV_per_atom": -0.852, "structure_is_from": "the Materials Project"}, {"formula": "Pd2Sn", "space_group": "Pnma", "share_of_atoms": 0.375, "formation_energy_eV_per_atom": -0.528, "structure_is_from": "the Materials Project"}], "energy_above_that_mixture_meV_per_atom": 77}, "structure": {"cell": {"a": 4.452, "c": 8.267}, "sites": [["Ba", "1a", 0, 0, 0], ["Pd", "4i", 0, 0.5, 0.3184], ["Sn", "1b", 0, 0, 0.5], ["As", "2h", 0.5, 0.5, 0.1671]], "relaxed_in": "r²SCAN", "before_relaxation": {"source": "a calculated one from the Alexandria database", "space_group": "P4/mmm", "cell": {"a": 4.505, "c": 8.285}, "sites": [["Ba", "1a", 0, 0, 0], ["Pd", "4i", 0, 0.5, 0.3171], ["Sn", "1b", 0, 0, 0.5], ["As", "2h", 0.5, 0.5, 0.1674]]}}, "notes_on_the_results": {"notes": ["Through its 8 As, Ba shares faces with 4 Ba, and edges with 4 Ba. That count leaves out Pd and Sn.", "Started from a learned potential's guess instead, DFT relaxes the crystal into another form, which isn't clearly lower.", "The formation energy is relative to bcc Ba, fcc Pd (ferromagnetic in r²SCAN, unlike the real metal; the moments lower that metal by about 10 meV per Pd atom), grey Sn and black As (not its usual form).", "No lower state came from starting with parallel spins."]}, "run_times": {"relaxation_and_ground_state": ["The learned potential PET-MAD, first guess at the structure, which DFT may not use (8 atoms): 13 s on 4 vCPUs (AMD EPYC).", "r²SCAN single point, 16 runs: from 7 s (8 atoms, 196 k-points, light settings) to 19 s (16 atoms, 98 k-points, spin-polarised, light settings) on 4 vCPUs (AMD EPYC), summing to 3.0 min.", "r²SCAN single point (16 atoms, 108 k-points, spin-polarised, light settings): 12 s on 16 vCPUs (AMD EPYC).", "r²SCAN relaxation, 4 runs (8 atoms): from 10 s (100 k-points, 4 steps) to 24 s (256 k-points, 6 steps) on 4 vCPUs (AMD EPYC), summing to 66 s.", "r²SCAN relaxation (8 atoms, 512 k-points, 4 steps): 10 s on 16 vCPUs (AMD EPYC).", "r²SCAN single point with band energies (8 atoms, 294 k-points, bands at 144 k-points): 11 s on 4 vCPUs (AMD EPYC).", "r²SCAN single point with density of states (8 atoms, 128 k-points, 1,024-point k-mesh for the density of states): 14 s on 4 vCPUs (AMD EPYC).", "r²SCAN+SOC single point with density of states (8 atoms, 128 k-points, 1,024-point k-mesh for the density of states): 16 s on 16 vCPUs (AMD EPYC).", "Together these used 29 vCPU-minutes."]}}